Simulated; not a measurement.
{"formula": "SnSe2", "space_group": "P-3m1", "property": "Seebeck coefficient against doping and temperature", "of": {"carriers": "holes"}, "method": {"name": "Boltzmann equation at a constant relaxation time, on r²SCAN's bands with spin–orbit coupling and without rVV10", "program": "The DFT code and BoltzTraP2 26.3.1", "known_error": "In our tests on 18 doped crystals with gaps under 1 eV in r²SCAN, it missed 76 measured coefficients by 24 μV/K in the median, and nine in ten by under 100."}, "notes": ["BoltzTraP2 interpolated the bands from 431 k-points that symmetry leaves distinct, and misses further points near the edges by about 1 meV.", "Each mass is that of one parabolic band with as many holes and the same conductivity or Seebeck coefficient. Those are of the holes alone, and count the undoped crystal's own among them.", "The values without an axis are for grains of all orientations side by side.", "While one sign of carrier conducts, the coefficient depends on how the relaxation time changes with energy, and not on its length. The second set of values has scattering in proportion to the density of states, which in doped crystals missed measurements by more, nearly always falling short, and sometimes had the wrong sign.", "Doping only moves the Fermi level in the static crystal's bands, which is crude at 10²¹ per cm³. Phonon drag and polarons are left out, and whether the crystal can be so doped or so heated isn't calculated."], "caution": "Some of these results are doubtful; see the notes after them.", "structure": {"cell": {"a": 3.825, "c": 6.233}, "sites": [["Sn", "1a", 0, 0, 0], ["Se", "2d", "1/3", "2/3", 0.2529]], "relaxed_in": "r²SCAN+rVV10", "starting_structure": "a measured one from the Crystallography Open Database"}, "values": {"net_doping_per_cm3": [1e+18, 1e+19, 1e+20, 1e+21], "seebeck_coefficient_microvolt_per_K": {"300 K": [641, 443, 251, 88], "600 K": [715, 534, 338, 156], "900 K": [-164, 475, 398, 213]}, "seebeck_coefficient_with_scattering_by_density_of_states_microvolt_per_K": {"300 K": [574, 377, 193, 54], "600 K": [608, 476, 282, 106], "900 K": [-460, 159, 331, 152]}, "seebeck_coefficient_by_axis_microvolt_per_K": {"a": {"300 K": [639, 441, 252, 102], "600 K": [719, 546, 350, 169], "900 K": [-257, 446, 409, 224]}, "c": {"300 K": [644, 446, 250, 71], "600 K": [709, 519, 322, 137], "900 K": [94, 520, 381, 197]}}, "conductivity_over_relaxation_time_1e18_per_ohm_m_s": {"300 K": [0.03, 0.3, 2.9, 24], "600 K": [0.024, 0.24, 2.4, 21], "900 K": [0.14, 0.23, 2.1, 19]}, "conductivity_over_relaxation_time_by_axis_1e18_per_ohm_m_s": {"a": {"300 K": [0.024, 0.24, 2.3, 20], "600 K": [0.021, 0.2, 2.0, 19], "900 K": [0.15, 0.21, 1.8, 18]}, "c": {"300 K": [0.042, 0.42, 4.1, 32], "600 K": [0.032, 0.32, 3.1, 26], "900 K": [0.11, 0.27, 2.5, 22]}}, "undoped_seebeck_coefficient_microvolt_per_K": {"600 K": -400, "900 K": -297}, "undoped_seebeck_coefficient_with_scattering_by_density_of_states_microvolt_per_K": {"600 K": -684, "900 K": -491}, "undoped_seebeck_coefficient_by_axis_microvolt_per_K": {"a": {"600 K": -512, "900 K": -369}, "c": {"600 K": -88, "900 K": -66}}, "undoped_conductivity_over_relaxation_time_1e18_per_ohm_m_s": {"600 K": 0.0055, "900 K": 0.16}, "undoped_conductivity_over_relaxation_time_by_axis_1e18_per_ohm_m_s": {"a": {"600 K": 0.006, "900 K": 0.18}, "c": {"600 K": 0.0044, "900 K": 0.11}}, "undoped_carriers_of_each_sign_per_cm3": {"600 K": 5.7e+16, "900 K": 1.8e+18}, "fermi_level_below_the_valence_band_top_eV": {"300 K": [-0.13, -0.07, 0.0, 0.1], "600 K": [-0.32, -0.2, -0.08, 0.07], "900 K": [-0.47, -0.35, -0.17, 0.03]}, "conductivity_mass_in_electron_masses": {"300 K": [0.94, 0.94, 0.97, 1.2], "600 K": [1.2, 1.2, 1.2, 1.3], "900 K": [1.4, 1.4, 1.4, 1.5]}, "seebeck_mass_in_electron_masses": {"300 K": [3.1, 3.1, 3.2, 3.1], "600 K": [3.2, 3.2, 3.2, 3.2], "900 K": [3.4, 3.4, 3.5, 3.6]}, "highest_power_factor_over_relaxation_time_1e10_W_per_m_K2_s": {"300 K": 23, "600 K": 51, "900 K": 87}, "doping_at_that_power_factor_per_cm3": {"300 K": 3e+20, "600 K": 1e+21, "900 K": 1e+21}, "seebeck_coefficient_at_that_power_factor_microvolt_per_K": {"300 K": 157, "600 K": 156, "900 K": 213}, "gap_of_these_bands_eV": 0.86}, "ground_state": {"method": "r²SCAN+rVV10", "program": "dft", "energy_above_hull_meV_per_atom": 0, "magnetic_order": "none"}, "notes_on_the_results": {"notes": ["The undoped crystal's own electrons and holes change the coefficient by 10 μV/K or more up to 10¹⁸ per cm³ at 600 K and up to 10¹⁹ at 900 K, and the second set's often at heavier doping and lower temperature too. Those values, of which some even have their sign reversed, hang on the gap, and on giving electrons and holes the same relaxation time. r²SCAN usually makes a gap too narrow. HSE06 gives these bands a gap of 1.21 eV.", "The bands have a gap of 0.86 eV, against a gap of 0.92 eV without spin–orbit coupling.", "Within 0.3 eV of their top, the valence bands have maxima at a point near k = (0.16, 0, 0.07) (6 valleys), at A (one valley, 0.08 eV lower), at a point near k = (0.13, 0, 0.07) (6 valleys, 0.21 eV lower) and at Γ (one valley, 0.24 eV lower). Here k is in the reciprocal axes of the conventional cell. Valleys with a barrier of under 15 meV between them count as one.", "The undoped values hang on the gap, and the coefficient above all on the assumption that electrons and holes have the same relaxation time. At 600 K they hold only for a perfect crystal, since a real one's defects can outnumber so few carriers. At 300 K the gap is too wide for the sums to give them.", "The highest power factor is sought among the dopings of 10¹⁷ to 10²¹ per cm³ that give the coefficient the carriers' own sign, and leave the Fermi level within 0.5 eV of the gap. At 600 and 900 K it is still rising at one of those limits.", "The remaining notes are on the crystal's structure and ground state.", "At its size, the gap in r²SCAN+rVV10 is typically 20 to 40% too narrow, by our tests, and can be under half the real one."]}, "run_times": {"this_property": ["r²SCAN single point, 2 runs (3 atoms): 3 s (144 k-points) and 3 s (576 k-points) on 4 vCPUs (AMD EPYC).", "r²SCAN single point with band energies, 3 runs (3 atoms, 320 k-points): from 4 s (bands at 59 k-points) to 10 s (bands at 192 k-points) on 4 vCPUs, summing to 19 s.", "r²SCAN+SOC single point with band energies (3 atoms, 288 k-points, bands at 69 k-points): 27 s on 4 vCPUs (Intel Xeon).", "r²SCAN+SOC single point with band energies, 2 runs (3 atoms, 288 k-points): 16 s (bands at 215 k-points) and 19 s (bands at 187 k-points) on 16 vCPUs (AMD EPYC).", "BoltzTraP2, band interpolation and Boltzmann transport (3 atoms, 6 bands, 431 irreducible k-points): 9 s on 4 vCPUs (AMD EPYC).", "BoltzTraP2, band interpolation and search for valleys (3 atoms, 6 bands, 431 irreducible k-points): 6 s on 4 vCPUs (AMD EPYC).", "Together these used 14 vCPU-minutes."]}}